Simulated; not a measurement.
{"formula": "FeCmTeO6", "space_group": "P-31c", "property": "effective masses", "method": {"name": "r²SCAN+U without spin–orbit coupling or phonons, as the bare bands' conductivity masses, averaged over each edge's carriers at 300 K", "program": "The DFT code and BoltzTraP2 26.3.1"}, "notes": ["A carrier's mass is the harmonic mean over directions.", "The distance to the next band is the least at one k-point, among the states within 0.1 eV of the edge.", "A density-of-states mass is that of one band with both spins which would hold as many carriers.", "The moments are held in their order, which a real crystal may have lost at 300 K. Another order, even of nearly the same energy, can halve or double a heavy mass.", "Values are capped at 50 mₑ. A heavier mass is only rough, and the interpolation's noise can make it far too light.", "These masses can depend strongly on the U, and with the same U two codes differed by a quarter in one of our tests. Real carriers in such a crystal may hop as small polarons, which are left out.", "In reality an actinide's 5f bands are much changed by spin–orbit coupling and by correlation, which are left out, so the figures for any edge that is made of them are only a rough guide.", "The remaining notes are on the crystal's structure and ground state.", "Nearly all the compounds of Cm from which the hull is built are copies of like elements' compounds, so a missing competing phase is likelier than usual.", "In our tests on oxides, the gap in r²SCAN with a U missed measured ones by 0.5 eV on average, and was about as often too wide as too narrow.", "With spin–orbit coupling a gap in r²SCAN+U is usually too narrow, so it needn't be nearer the real one than the gap without.", "r²SCAN+U can choose the wrong magnetic order, or give one to a crystal that really has none."], "caution": "Some of these results are doubtful; see the notes after them.", "structure": {"cell": {"a": 5.2, "c": 10.047}, "sites": [["Fe", "2c", "1/3", "2/3", 0.25], ["Cm", "2b", 0, 0, 0], ["Te", "2d", "2/3", "1/3", 0.25], ["O", "12i", 0.0144, 0.3741, 0.6422]], "relaxed_in": "r²SCAN+U (U = 2.5 eV on Fe)", "starting_structure": "a guess, made by putting other elements into another crystal's structure, with its cell estimated from like compounds, by learned potentials and a fit to DFT's volumes"}, "values": {"electron_mass_mₑ": 2.4, "electron_masses_by_direction_mₑ": {"in the ab plane": 1.6, "along c": "over 50"}, "electron_density_of_states_mass_mₑ": 2.1, "effective_density_of_conduction_states_at_300_K_per_cm3": 7.9e+19, "conduction_bottom_at": "Γ", "distance_to_the_next_conduction_band_of_its_spin_eV": 0.0, "distance_to_the_conduction_bottom_of_the_other_spin_eV": 1.0, "hole_mass_mₑ": 3.0, "hole_masses_by_direction_mₑ": {"in the ab plane": 3.9, "along c": 2.1}, "hole_density_of_states_mass_mₑ": 4.2, "effective_density_of_valence_states_at_300_K_per_cm3": 2.1e+20, "valence_top_at": "M", "distance_to_the_next_valence_band_of_its_spin_eV": 0.02, "distance_to_the_valence_top_of_the_other_spin_eV": 0.19}, "ground_state": {"method": "r²SCAN+U", "program": "dft", "energy_above_hull_meV_per_atom": 0, "magnetic_order": "ferrimagnetic"}, "notes_on_the_results": {"notes": ["Electrons, whose edge lies at Γ: 1.63 mₑ in the ab plane and 57 along c, with a harmonic mean of 2.41. Their density-of-states mass, that of one band with both spins which would hold as many carriers as all their valleys do, is 2.14 mₑ. At the edge's own wavevector, the next band of its spin lies 0.03 eV higher. Among the states within 0.1 eV of the edge, that vertical distance falls to zero. The other spin's edge lies about 1.00 eV higher.", "HSE06 puts the valence top at Γ, so the holes' masses may differ from these."], "on_the_method": {"known_error": "We have no test on magnets or on bands as narrow as its holes', whose masses depend strongly on the functional and the U, and whose real carriers often hop as small polarons."}}, "run_times": {"this_property": ["r²SCAN+U single point with band energies, 5 runs (18 atoms, 196 k-points, spin-polarised): from 44 s (bands at 35 k-points) to 1.7 min (bands at 320 k-points) on 16 vCPUs (Intel Xeon), summing to 5.7 min.", "BoltzTraP2, band interpolation and Boltzmann transport (18 atoms, 16 bands, 412 irreducible k-points): 10 s on 4 vCPUs (Intel Xeon).", "Together these used 92 vCPU-minutes."]}}